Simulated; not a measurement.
{"formula": "Ba5Sn3", "space_group": "I4/mcm", "property": "phonon-limited electrical resistivity", "method": {"name": "An attempt at harmonic phonons and their coupling to the electrons by linear response in PBEsol, with spin–orbit coupling", "program": "dft", "known_error": "In our tests on 16 heavy metals it gave 0.6 to 1.3 times the measured resistivities, and typically 0.85 times."}, "notes": ["The second relaxation has no spin–orbit coupling.", "It's in PBEsol since we don't run r²SCAN's linear response with spin–orbit coupling."], "structure": {"cell": {"a": 9.07, "c": 17.177}, "sites": [["Ba", "4c", 0, 0, 0], ["Ba", "16l", 0.1806, 0.6806, 0.1412], ["Sn", "4a", 0, 0, 0.25], ["Sn", "8h", 0.3857, 0.8857, 0]], "relaxed_in": "r²SCAN", "starting_structure": "a calculated one from the Materials Project"}, "values": {"resistivity_300K_microohm_cm": null}, "ground_state": {"method": "r²SCAN", "program": "dft", "energy_above_hull_meV_per_atom": 16, "magnetic_order": "none"}, "notes_on_the_results": {"notes": ["No value is given. In PBEsol it has an imaginary harmonic phonon, of 3.0i meV at q = (0, 0, 1) in the reciprocal axes of the cell that is given. The crystal may distort, or be held by its atoms' own motion, or the functional may be wrong. A mode this small can also come from too few k-points. In that phonon, Ba has 89% of the atoms' mean square displacement and Sn 11%. That displacement is 75% along c and 25% in the plane of a and b. Of the mean square motion between Ba and its nearest neighbours (Sn), 2% is along the bonds and the rest across them. For the linear response, the crystal was first relaxed again in PBEsol, where its volume is 5.8% smaller."]}, "run_times": {"this_property": ["PBEsol single point (16 atoms, 16 k-points): 9 s on 4 vCPUs (Intel Xeon).", "PBEsol relaxation, 2 runs (16 atoms): 16 s (147 k-points, 2 steps) and 24 s (75 k-points, 6 steps) on 16 vCPUs (Intel Xeon).", "PBEsol+SOC DFPT electron–phonon coupling with its ground state, Boltzmann resistivity and Eliashberg equations, stopped early after an imaginary phonon (16 atoms, 108 k-points, 4-point q-mesh): 38 min on 60 vCPUs (Intel Xeon).", "Together these used 39 vCPU-hours."]}}